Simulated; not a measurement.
{"formula": "BaSrZrS4", "space_group": "I4mm", "property": "band gap under pressure", "method": {"name": "r²SCAN+rVV10, from cells of slightly less and more volume with the shape and atoms relaxed, at 0 K", "program": "dft", "known_error": "In our tests of r²SCAN on nine mostly stiff crystals without moments, the gap's dE/d ln V was on average 1.0 eV from the measured one and its dE/dP 7 meV per GPa, though a soft crystal's error per GPa can be many times that."}, "caution": "Some of these results are doubtful; see the notes after them.", "structure": {"cell": {"a": 4.936, "c": 15.425}, "sites": [["Ba", "2a", 0, 0, 0], ["Sr", "2a", 0, 0, 0.2826], ["Zr", "2a", 0, 0, 0.6416], ["S", "2a", 0, 0, 0.4734], ["S", "2a", 0, 0, 0.8065], ["S", "4b", 0, 0.5, 0.1445]], "relaxed_in": "r²SCAN+rVV10", "starting_structure": "a calculated one from the Alexandria database"}, "values": {"gap_slope_with_pressure_meV_per_GPa": -27.6, "gap_slope_with_log_volume_eV": 1.76, "least_direct_gap_slope_with_log_volume_eV": 2.13, "hydrostatic_bulk_modulus_GPa": 63.8}, "ground_state": {"method": "r²SCAN+rVV10", "program": "dft", "energy_above_hull_meV_per_atom": 84, "band_gap_eV": 0.77, "magnetic_order": "none"}, "notes_on_the_results": {"notes": ["With 2% less and more volume (steps of 0.02 in ln V), and the shape and atoms relaxed, the pressure changes by +1.33 and −1.22 GPa, which is a bulk modulus of 63.8 GPa. Each 1% of volume changes a by 0.33% and c by 0.34%.", "The r²SCAN+rVV10 gap changes by −37 meV when squeezed and by +34 meV when stretched, so dE/d ln V is 1.76 eV and dE/dP is −27.6 meV per GPa.", "The least direct gap changes by −45 meV when squeezed and by +40 meV when stretched, so its dE/d ln V is 2.13 eV and its dE/dP is −33.4 meV per GPa.", "Its elastic constants didn't settle whether the structure is mechanically stable, and these results are for it with its symmetry kept.", "The remaining notes are on the crystal's structure and ground state.", "At its size, the gap in r²SCAN+rVV10 is typically 20 to 40% too narrow, by our tests, and can be under half the real one."]}, "run_times": {"this_property": ["r²SCAN+rVV10 relaxation in a fixed cell, 5 runs (7 atoms, 243 k-points): from 5 s (1 step) to 15 s (4 steps) on 16 vCPUs (Intel Xeon), summing to 51 s.", "r²SCAN+rVV10 single point with band energies, 3 runs (7 atoms, 147 k-points, bands at 30 k-points): 17 to 19 s each on 4 vCPUs (Intel Xeon), summing to 54 s.", "Together these used 17 vCPU-minutes."]}}